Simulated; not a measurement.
{"formula": "Ag5In2Ga2", "space_group": "C2/m", "property": "orbital make-up of the electronic states", "method": {"name": "r²SCAN, with Löwdin's projections of the states", "program": "our DFT code", "known_error": "In our tests on 61 crystals, our DFT code and VASP agreed within 0.05 eV on a centre and 1 point on a share nine times in ten, but another choice of orbitals often changes a share by 10 to 60% of itself, and typically moves a centre by 0.1 eV, or by 0.3 for an early metal's d and 0.7 for a metal's p."}, "notes": ["Our DFT code projects the states on free atoms' orbitals, made orthogonal by Löwdin's method, and our own script averages over energy, so counts and shares are approximate.", "A shell's centre is the mean energy of the middle 80% of its filled states, over all its element's atoms, and its marks are the means around their 10% and 90% points. Its count includes its share of the bonds, so a formally empty shell has one too.", "Energies are from the Fermi level, and states are counted down to −12 eV, or −17 for In 5s, In 5p, Ga 4s and Ga 4p. A shell may have gaps between its marks, so its centre is a mean and needn't be a level. Weight in a distant band can pull a mark far out, and the centre too.", "Densities of states are of both spins, and are converged to about 5%, except beside narrow peaks and in dips. Those at the Fermi level are averaged over about 0.1 eV, so beside a steep edge they take in its tail.", "The rest of the states lies in shells that aren't named, such as most elements' outer s, or in no orbital, as between the atoms. Most metals' empty p shells aren't projected on, so their neighbours' counts and shares take in part of that weight.", "These states are calculated without spin–orbit coupling, which would split In 5p."], "values": {"filled_shells": {"Ag 4d": {"electrons_per_atom": 9.8, "centre_eV": -5.17, "lower_mark_eV": -6.2, "upper_mark_eV": -4.0}, "In 5s": {"electrons_per_atom": 1.3, "centre_eV": -5.31, "lower_mark_eV": -8.4, "upper_mark_eV": -1.3}, "In 5p": {"electrons_per_atom": 2.2, "centre_eV": -3.34, "lower_mark_eV": -7.3, "upper_mark_eV": -0.5}, "Ga 4s": {"electrons_per_atom": 1.4, "centre_eV": -5.98, "lower_mark_eV": -9.3, "upper_mark_eV": -1.2}, "Ga 4p": {"electrons_per_atom": 2.3, "centre_eV": -3.65, "lower_mark_eV": -7.6, "upper_mark_eV": -0.6}}, "states_at_the_fermi_level_per_eV_per_atom": 0.3, "mean_states_per_eV_per_atom_in_ranges_from_the_fermi_level": {"−1.5 to 0 eV": 0.32, "−0.3 to 0 eV": 0.31, "0 to 0.3 eV": 0.28, "0 to 1.5 eV": 0.27}, "shares_at_the_fermi_level_percent": {"Ga 4p": 30, "In 5p": 29, "Ag 4d": 9, "Ga 4s": 7, "In 5s": 7, "the rest": 18}, "states_at_the_fermi_level_per_eV_per_atom_of_its_element": {"Ag 4d": 0.048, "In 5s": 0.094, "In 5p": 0.39, "Ga 4s": 0.097, "Ga 4p": 0.4}}, "structure": {"cell": {"a": 14.322, "b": 4.838, "c": 4.991, "beta": 94.7}, "sites": [["Ag", "2a", 0, 0, 0], ["Ag", "4i", 0.1011, 0, 0.5161], ["Ag", "4i", 0.3011, 0, 0.6384], ["In", "4i", 0.4235, 0, 0.2007], ["Ga", "4i", 0.2045, 0, 0.087]], "relaxed_in": "r²SCAN", "starting_structure": "a calculated one from the Alexandria database"}, "ground_state": {"method": "r²SCAN", "program": "our DFT code", "energy_above_hull_meV_per_atom": 61, "magnetic_order": "none"}, "notes_on_the_results": {"notes": ["Within 1.5 eV of the Fermi level the density of states, per eV and atom and averaged over about 0.1 eV, is highest (0.35) at −1.20 eV. Within 1.5 eV of the Fermi level it is lowest (0.24) at +0.40 eV."]}, "run_times": {"this_property": ["Our DFT code, r²SCAN single point with density of states (9 atoms, 448 k-points, 2,548-point k-mesh for the density of states): 56 s on 16 vCPUs (AMD EPYC)."]}}